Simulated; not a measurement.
{"formula": "Cu2MgSiSe2S2", "space_group": "Fmm2", "property": "surface energy and band edges", "of": {"face": "(0 0 1)", "terminations": ["half a plane of Cu, with 2 S at 1.16 Å beneath it as cut", "half a plane of Cu, with 2 Se at 1.43 Å beneath it as cut"]}, "method": {"name": "r²SCAN on a slab, with HSE06 for the band edges that are marked so", "program": "dft", "known_error": "In our tests on ten faces, ionisation energies were on average 0.4 eV off in HSE06 and 0.8 in r²SCAN, and up to 1.1 and 1.7 too low (MgO), and seven faces' affinities 0.3 and 0.4 eV off on average, and up to 0.9 and 1.2; the surface energy is untested."}, "notes": ["The cut leaves half of one plane on each side, and a face that ends in a whole plane can have very different values.", "The cut breaks 6.5 Cu–S (2.29 Å) and 6.5 Cu–Se (2.43 Å) bonds per nm², for the two new faces together.", "The slab's two sides differ, so its energy and stress are their means, and any pair of numbers is in the order of the terminations.", "The slab is bare and stoichiometric. A learned potential (PET-OMat) chose its cut and starting positions, from which r²SCAN relaxed it, with its middle held. A reconstruction may have been missed.", "The remaining notes are on the crystal's structure and ground state.", "r²SCAN puts Cu's and Ag's filled d levels too high, so such a compound's gap is typically 0.6 to 1.1 eV too narrow, and can close."], "caution": "Some of these results are doubtful; see the notes after them.", "structure": {"cell": {"a": 7.811, "b": 7.832, "c": 10.548}, "sites": [["Cu", "8b", 0.25, 0.25, 0], ["Mg", "4a", 0, 0, 0.2234], ["Si", "4a", 0, 0, 0.7328], ["Se", "8c", 0, 0.2318, 0.864], ["S", "8d", 0.2214, 0, 0.6101]], "relaxed_in": "r²SCAN", "starting_structure": "a calculated one from the Open Quantum Materials Database", "slab": {"atoms": 32, "thickness_A": 21.1, "surface_cell": {"a": 5.53, "b": 5.53, "gamma": 90.1}}}, "values": {"mean_surface_energy_J_per_m2": 0.39, "ionisation_energy_eV": [4.87, 4.99], "electron_affinity_eV": [3.2, 3.32], "ionisation_energy_hse06_eV": [5.48, 5.49], "electron_affinity_hse06_eV": [3.06, 3.07], "mean_tensile_surface_stress_averaged_over_directions_N_per_m": -0.1, "outer_atoms_move_out_from_slab_middle_A": [{"Cu": -0.95}, {"Cu": -1.19}]}, "ground_state": {"method": "r²SCAN", "program": "dft", "energy_above_hull_meV_per_atom": 25, "magnetic_order": "none"}, "notes_on_the_results": {"notes": ["Relaxing moves Cu atoms by up to 1.2 Å, so the values are of a face that has rearranged, and may no longer end as it was cut."]}, "run_times": {"this_property": ["The learned potential PET-OMat, first guess at the structure, which DFT may not use (8 atoms): 9 s on 4 vCPUs (Intel Xeon).", "The learned potential PET-OMat, screening and relaxations of candidate slabs, 3 runs (at most 128 atoms): from 47 s (1 face) to 3.3 min (13 faces) on 16 vCPUs, summing to 5.6 min.", "r²SCAN single point, 15 runs: from 16 s (32 atoms, 16 k-points, cell with vacuum) to 6.1 min (96 atoms, 30 k-points, cell with vacuum) on 16 vCPUs (AMD EPYC), summing to 20 min.", "r²SCAN single point, 7 runs: from 12 s (8 atoms, 80 k-points) to 43 s (24 atoms, 16 k-points, cell with vacuum) on 4 vCPUs (AMD EPYC), summing to 2.6 min.", "r²SCAN relaxation in a fixed cell, 6 runs (cell with vacuum): from 16 s (24 atoms, 9 k-points, 5 steps) to 2.0 min (72 atoms, 8 k-points, 7 steps) on 16 vCPUs (AMD EPYC), summing to 4.6 min.", "r²SCAN single point with band energies, 3 runs (cell with vacuum): from 71 s (32 atoms, 16 k-points, bands at 38 k-points) to 3.5 min (72 atoms, 12 k-points, bands at 22 k-points) on 16 vCPUs (AMD EPYC), summing to 6.1 min.", "r²SCAN single point with band energies (8 atoms, 4×4×4 k-mesh, bands at 1 k-point): 9 s on 4 vCPUs (AMD EPYC).", "HSE06 single point with band energies (8 atoms, 4×4×4 k-mesh, bands at 3 k-points): 23 s on 16 vCPUs (AMD EPYC).", "HSE06 single point, 3 runs (cell with vacuum): from 4.8 min (24 atoms, 9 k-points) to 41 min (48 atoms, 6 k-points) on 16 vCPUs (AMD EPYC), summing to 58 min.", "Together these used 25 vCPU-hours.", "These runs were for 4 cuts of its faces together."]}}